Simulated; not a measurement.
{"material": "amorphous ZrSiO₄", "defect": "holes trapped by the film itself, singly and as a closed-shell pair", "method": "These results are calculated by density functional theory, in the hybrid HSE06 unless a key names another functional. The film is modelled by 6 periodic cells, with no surface, which were chosen from 8 for a low energy, a wide gap and few dangling bonds. First the learned potential PET-MAD-S 1.6 quenched them from the melt at about 70 K/ps, with springs to keep hot anions from pairing. r²SCAN then aged each by keeping whichever of over 100 local disturbances lowered it, and r²SCAN+rVV10 relaxed it to zero stress. Plain r²SCAN then relaxed its atoms once more. Each site is one cell, with the deepest trap that was found in it at each charge. A pair can lie elsewhere than a single carrier, or switch several bonds, so U needn't be one trap's. Our plane-wave PAW DFT code relaxed each charge at fixed volume and spin, first in r²SCAN (500 eV) from distorted starts and from the neighbouring charges' structures, and then in HSE06 (450 eV) from the best of those, at Γ. Spin–orbit coupling and zero-point motion are left out. Charged cells have Kumagai and Oba's correction, and vertical levels that of Gake et al., both in our own code, with the film's dielectric constants from perturbation theory in r²SCAN, at Γ in one to three of its cells.", "known_error": "In our tests, mostly on vacancies, H and main-group guests in oxides and nitrides, a site's thermodynamic level in HSE06 moved by 0.05 eV in VASP at the same structures (root mean square), by 0.2 in a cell four times as large, and by 0.2 with 60% more starts, which moved a mean of six sites by 0.1. Most hardly moved, and a few by 1 eV or more. Those starts moved HSE06's vertical levels by 0.4 eV, and formation energies in both HSE06 and r²SCAN by 0.2, apart from two sites in Si₃N₄. Where we compared them, HSE06's gaps of such cells lay from about 1.5 eV under measured ones (SiO₂ and AlN) to about 1 over (Nb₂O₅), so whether a level near an edge is in a real film's gap isn't settled.", "check_against_measurements": "In HSE06, eleven vertical levels in amorphous oxides were 0.9 eV from measured absorption, photoemission and detrapping energies (root mean square), which misses our bar of 0.6, though an absorption also has the attraction that these leave out. The error in a change was 1.2 eV, against 2.1 for predicting none. HSE06's thermodynamic levels in two silicate glasses failed against redox potentials in melts: under 80% of pairs were in order, and changes were worse than predicting none. A melt compensates each charge and these cells don't, and the errors follow the defect's charge, by about 1 eV for each unit.", "definitions": "A level is the Fermi level at which two relaxed charges are equal in energy, whatever barrier lies between them. A vertical level keeps the atoms of its first charge, and has no attraction between electron and hole. Each method's edges are its own highest filled and lowest empty levels of the same cell with nothing added. They can be tail states, and they and the film's own traps can lie on the miscoordinated atoms that a fast quench leaves. U is the level at which a charge gains an electron less that at which it loses one. A carrier counts as spread if under about half of it lies in a sphere of 15 atoms' volume. So small a cell can't hold a shallow, hydrogen-like state. A state with no unpaired electron is spin-restricted. Each method has its own state of each charge, which is the lowest that it found, except that one with a spread carrier has to be 0.7 eV lower to count. Charges that weren't tried can be lower, as the film itself can trap further carriers. A bond is any contact within 0.45 Å of the covalent radii's sum that no third atom bridges at over 80°. An atom's spin or share is that in its Voronoi cell.", "charges_tried": ["+2", "+1", "0"], "site": "4 of 6", "the_host_cells_atoms_by_number_of_bonds_in_r2scan": {"O": {"2": 33, "3": 35, "4": 4}, "Si": {"4": 17, "5": 1}, "Zr": {"6": 12, "7": 6}}, "structure_before_relaxing_made_from_the_r2scan_host": {"lattice_angstrom": [[10.846, 0.21, 0.172], [0.213, 11.21, -0.001], [0.174, 0.002, 11.579]], "positions_angstrom": {"O1": [8.57, 2.97, 5.72], "O2": [5.64, 5.41, 5.76], "O3": [2.3, 5.78, 4.35], "O4": [2.47, 7.05, 11.01], "O5": [10.62, 5.9, 10.34], "O6": [0.46, 8.0, 5.78], "O7": [3.17, 10.49, 6.96], "O8": [10.67, 8.79, 9.89], "O9": [7.76, 0.84, 7.7], "O10": [6.37, 3.26, 7.26], "O11": [8.54, 9.72, 11.1], "O12": [6.51, 10.5, 3.13], "O13": [4.88, 1.15, 6.89], "O14": [5.99, 8.44, 1.15], "O15": [8.59, 6.03, 6.88], "O16": [7.96, 0.76, 4.34], "O17": [9.35, 3.87, 8.25], "O18": [7.89, 5.31, 4.38], "O19": [8.63, 9.18, 2.43], "O20": [5.11, 4.96, 3.17], "O21": [10.16, 7.31, 1.25], "O22": [7.58, 3.14, 3.2], "O23": [6.12, 10.3, 8.49], "O24": [3.49, 7.21, 6.15], "O25": [8.72, 9.7, 8.37], "O26": [3.63, 1.15, 0.22], "O27": [5.93, 10.76, 11.04], "O28": [5.2, 2.65, 4.39], "O29": [7.35, 4.81, 9.73], "O30": [5.32, 3.8, 11.09], "O31": [1.43, 4.14, 6.66], "O32": [4.11, 11.25, 4.72], "O33": [5.93, 7.72, 7.25], "O34": [2.47, 8.64, 8.59], "O35": [10.5, 1.64, 6.96], "O36": [5.76, 6.27, 11.53], "O37": [3.07, 11.15, 2.49], "O38": [9.95, 3.52, 11.6], "O39": [9.89, 1.64, 9.59], "O40": [2.86, 3.35, 3.25], "O41": [3.73, 10.82, 9.44], "O42": [1.37, 2.34, 8.55], "O43": [0.93, -0.23, 8.57], "O44": [7.2, 9.99, 6.17], "O45": [10.65, 5.83, 5.38], "O46": [9.45, 0.94, 0.59], "O47": [3.59, 8.78, 3.79], "O48": [9.92, 4.56, 2.79], "O49": [2.41, 6.13, 8.23], "O50": [8.32, 7.53, 9.67], "O51": [2.47, 1.77, 6.2], "O52": [6.78, 0.91, 1.2], "O53": [3.73, 3.32, 7.87], "O54": [5.7, 1.97, 9.26], "O55": [10.0, 10.4, 5.1], "O56": [10.48, 0.89, 3.0], "O57": [1.19, 0.58, 0.6], "O58": [5.08, 2.56, 1.94], "O59": [4.05, 6.93, 2.04], "O60": [4.88, 8.51, 9.91], "O61": [4.96, 5.71, 9.15], "O62": [3.18, 9.71, 0.42], "O63": [10.66, 6.79, 7.75], "O64": [10.86, 9.95, 1.33], "O65": [8.8, 7.97, 5.36], "O66": [7.84, 5.43, 1.69], "O67": [6.12, 7.45, 3.95], "O68": [1.23, 4.86, 1.47], "O69": [7.8, 2.2, 10.7], "O70": [1.63, 10.22, 4.55], "O71": [11.0, 8.53, 3.45], "O72": [11.0, 3.1, 4.73], "Si73": [10.66, 0.35, 1.49], "Si74": [2.9, 11.24, 0.87], "Si75": [9.88, 7.08, 6.23], "Si76": [3.12, 10.29, 3.84], "Si77": [0.23, 1.2, 8.3], "Si78": [0.4, 9.18, 4.62], "Si79": [2.58, 10.24, 8.44], "Si80": [9.07, 8.97, 9.78], "Si81": [10.16, 8.69, 2.05], "Si82": [5.18, 10.12, 9.76], "Si83": [7.49, 10.5, 7.68], "Si84": [3.55, 0.56, 6.19], "Si85": [9.39, 2.11, 11.12], "Si86": [8.33, 4.58, 2.99], "Si87": [2.26, 2.92, 7.33], "Si88": [5.08, 2.43, 7.86], "Si89": [4.44, 3.47, 3.1], "Si90": [5.85, 5.13, 10.37], "Zr91": [9.0, 5.82, 9.06], "Zr92": [6.68, 3.81, 5.23], "Zr93": [5.59, 1.87, 11.45], "Zr94": [1.73, 6.25, 6.35], "Zr95": [6.93, 6.95, 5.8], "Zr96": [4.05, 6.89, 4.14], "Zr97": [7.11, 10.05, 0.98], "Zr98": [1.15, 4.36, 3.39], "Zr99": [10.35, 5.33, 0.81], "Zr100": [8.01, 9.9, 4.4], "Zr101": [7.82, 2.53, 8.68], "Zr102": [4.26, 7.27, 8.21], "Zr103": [1.16, 7.15, 9.56], "Zr104": [3.88, 7.88, 0.24], "Zr105": [9.87, 1.35, 4.86], "Zr106": [10.11, 4.05, 6.37], "Zr107": [6.4, 1.32, 3.09], "Zr108": [6.13, 6.57, 1.91]}}, "gap_in_hse06_ev": 5.34, "gap_in_r2scan_ev": 4.04, "levels": [{"charges": "+2/+1", "above_valence_edge_in_hse06_ev": 0.75, "below_conduction_edge_in_hse06_ev": 4.59, "above_valence_edge_in_r2scan_ev": -0.24}, {"charges": "+1/0", "above_valence_edge_in_hse06_ev": 0.78, "below_conduction_edge_in_hse06_ev": 4.56, "above_valence_edge_in_r2scan_ev": 0.07}, {"charges": "+2/0", "above_valence_edge_in_hse06_ev": 0.76, "below_conduction_edge_in_hse06_ev": 4.57, "above_valence_edge_in_r2scan_ev": -0.08}], "vertical_levels": [{"from_charge": "+1", "to_charge": "0", "above_valence_edge_in_hse06_ev": 2.59, "below_conduction_edge_in_hse06_ev": 2.75}], "u_by_charge_in_hse06_ev": {"+1": 0.03}, "states_in_hse06": [{"charge": "+2", "unpaired_electrons": 0, "carriers": "bound", "lowest_of_the_charges_tried_at_fermi_levels": "below 0.75 eV", "correction_included_in_hse06_ev": 0.61, "new_bonds_between_anions": ["O47–O59 at 1.45 Å"], "trapped_pairs": [{"what": "two holes, in a new bond", "mainly_on": [{"atom": "O47", "bonds": "O at 1.45, Si at 1.71, Zr at 2.29 Å"}, {"atom": "O59", "bonds": "O at 1.45, Zr at 2.23, Zr at 2.40, Zr at 2.69 Å"}]}], "other_minima": [{"uncorrected_energy_over_this_in_hse06_ev": 0.15, "unpaired_electrons": 0}], "unpaired_electrons_tried_in_either_method": [0], "starts": {"HSE06": 2, "r²SCAN": 12}, "largest_force_ev_per_angstrom": 0.031, "relaxed_positions_of_atoms_that_moved_over_0.15_angstrom": {"O2": [5.55, 5.42, 5.61], "O3": [2.33, 5.64, 4.46], "O15": [8.51, 6.16, 7.01], "O17": [9.2, 3.89, 8.26], "O20": [4.86, 5.1, 2.95], "O28": [5.26, 2.77, 4.29], "O29": [7.29, 5.04, 10.02], "O32": [4.11, 11.04, 4.71], "O36": [5.41, 6.2, 11.8], "O45": [10.6, 5.76, 5.52], "O47": [3.96, 8.67, 3.53], "O59": [3.71, 7.63, 2.54], "O61": [4.9, 5.81, 9.28], "O66": [7.79, 5.56, 1.83], "O70": [1.77, 9.82, 4.4], "O71": [10.9, 8.38, 3.42], "Si76": [3.18, 10.17, 3.71], "Si78": [0.38, 9.02, 4.57], "Si90": [5.73, 5.18, 10.51], "Zr96": [4.16, 6.58, 4.45], "Zr101": [7.84, 2.38, 8.63]}}, {"charge": "+1", "unpaired_electrons": 1, "carriers": "bound", "lowest_of_the_charges_tried_at_fermi_levels": "above 0.75 eV and below 0.78 eV", "correction_included_in_hse06_ev": 0.16, "atoms_with_most_spin": [{"atom": "O30", "spin": 0.74, "bonds": "Si at 1.68, Zr at 2.18 Å"}, {"atom": "O54", "spin": 0.18, "bonds": "Si at 1.63, Zr at 2.17, Zr at 2.33 Å"}], "other_minima": [{"uncorrected_energy_over_this_in_hse06_ev": 0.06, "unpaired_electrons": 1}, {"uncorrected_energy_over_this_in_hse06_ev": 0.16, "unpaired_electrons": 1}], "unpaired_electrons_tried_in_either_method": [1], "starts": {"HSE06": 6, "r²SCAN": 10}, "largest_force_ev_per_angstrom": 0.014, "relaxed_positions_of_atoms_that_moved_over_0.15_angstrom": {"O9": [7.76, 0.86, 7.87], "O14": [5.98, 8.32, 1.06], "O15": [8.47, 6.26, 7.0], "O28": [5.32, 2.59, 4.26], "O30": [5.19, 3.73, 10.78], "O33": [5.78, 7.81, 7.05], "O36": [5.66, 6.03, 11.54], "O40": [2.96, 3.24, 3.12], "O44": [7.25, 10.14, 6.19], "O45": [10.55, 5.82, 5.52], "O58": [5.27, 2.64, 1.78], "O61": [4.99, 5.8, 9.02], "O67": [6.02, 7.34, 3.89], "O68": [1.31, 4.76, 1.37], "Si90": [5.85, 5.16, 10.2], "Zr93": [5.64, 1.7, 11.45], "Zr98": [1.26, 4.23, 3.26], "Zr107": [6.56, 1.34, 3.01]}}, {"charge": "0", "unpaired_electrons": 0, "lowest_of_the_charges_tried_at_fermi_levels": "above 0.78 eV", "unpaired_electrons_tried_in_either_method": [0], "starts": {"HSE06": 2, "r²SCAN": 4}, "largest_force_ev_per_angstrom": 0.011, "relaxed_positions_of_atoms_that_moved_over_0.15_angstrom": {"O2": [5.74, 5.31, 5.85], "O15": [8.46, 6.26, 7.02], "O33": [5.8, 7.77, 7.14], "O45": [10.55, 5.8, 5.54], "Zr106": [10.21, 3.94, 6.39]}}]}